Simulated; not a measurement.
{"subject": "Diffusion of one Nb adatom at a B step (with a triangular microfacet) of Ni(111)", "series": ["Adatoms at a B step (with a triangular microfacet) of Ni(111), in which the adatom changes", "Nb adatoms at a B step (with a triangular microfacet) of metals' close-packed faces, in which the substrate's metal changes"], "substrate": "The cell has Ni₉₆ and one adatom, in 10.05 × 11.79 Å at 90°, and is 24.6 Å high. It was cut from the fcc crystal (a = 3.554 Å in RPBE), with close-packed rows along x, and its lowest 48 atoms are held. The slab is the vicinal (3 3 2) face, whose straight steps have no kinks and lie only five or six rows apart. In RPBE the slab's moments of over 0.3 μB are all parallel. The clean slab was relaxed in each semilocal method, also from one random shake, which found nothing lower by over 0.02 eV. No other reconstruction was tried, whatever the real face does.", "method": {"RPBE": "Plane-wave PAW in the DFT code, with a cutoff of 420 eV (the middle of a smooth one), 3 × 3 k-points centred on Γ, Gaussian smearing of 0.15 eV extrapolated to zero, and a dipole correction. Spin is collinear, with a free moment. Each site and saddle is converged to 0.03 eV/Å on DFT's own forces, and each saddle's DFT curvature along its path is negative or nearly zero, unless a doubt says otherwise. Forces had an SCF tolerance of 1e-6 eV an atom, which is looser than the default. Each energy had the default, and the program's search for lower electronic states. In a magnetic slab that search keeps the order of the slab's moments.", "r²SCAN+rVV10": "Converged in the same way at its own lattice constant (-2.5%), with a cutoff of 510 eV. RPBE's points didn't give its barriers, so it had a search of its own, from those paths.", "search": "The learned potential PET-OMat-S v1.0.0, corrected to this case's 32 RPBE points, proposed the structures. From 17 unlike places it found 5 sites and traced 4 paths between sites, and 1 exchange with one surface atom, of which DFT followed the lowest if it came within about 0.6 eV of the hops. Every energy here is DFT's, but which sites a saddle joins, and the stability of each point in other directions, rest on that corrected potential.", "left_out": "The energies have no zero-point or thermal part, and no spin–orbit coupling. The cell is neutral, and the surface has no defects but those named."}, "known_errors": ["Against 5 measured barriers along steps, r²SCAN+rVV10's median error is 35% (0.27 eV), and against 10 measured Ehrlich–Schwoebel barriers it is 0.15 eV (120% of their mean size), with 0.68 eV the worst. PBEsol's are 39% and 136%, and RPBE's 30% and 98%. Always guessing the median measured value would err by 18% and 0.05 eV (44%), so both miss our marks. It was noticed afterwards that one measured descent probably counts from a trap at the step's brink. Counted so, r²SCAN+rVV10's median error falls to 0.10 eV (85%), which still misses. Real steps have kinks, at which descent can be easier. On flat faces, mostly of metals, r²SCAN+rVV10's barriers have a median error of 26% against 87 measurements, which misses our mark of 20%.", "Against 26 measured adsorption energies of metal atoms, nearly all on metals, r²SCAN+rVV10's median error is 26% (0.53 eV; always guessing the measured median gives 15%), and it binds too strongly in 21. That misses our mark of 10%.", "A harder search from other starts, begun on another potential, was made for 7 random cases of this sort (1 slower one had not ended, and may do worse). It changed none of 27 barriers by over 0.03 eV, and 1 more had a value in only one of the searches. Rearranged structures are only met by chance, and it met one over 0.1 eV below the usual search's lowest in none of those cases.", "In 4 random cases at steps, one more layer with a finer k-mesh and more vacuum changed barriers by a mean of 0.02 eV (4% of their mean size) and at most 0.05 eV, and adsorption energies by a mean of 0.01 eV (1% or less of their mean size) and at most 0.01 eV. It changed one case's Ehrlich–Schwoebel barriers by more, from +0.09 to -0.06 eV by a hop, and from -0.07 to -0.16 by exchange. Wider terraces weren't tried. "], "meanings": "An adsorption energy is from the clean slab and the free atom, and is negative where the atom binds. The terrace's hop runs along the step, between the first and second rows behind the edge's own. A barrier for descending counts from the lowest site at the brink, or from the terrace's if the brink has none. An Ehrlich–Schwoebel barrier is the descent's saddle less that of the terrace's hop. In an exchange the adatom takes the place of an atom of the edge, and pushes it out to the step's foot. Exchange on the terrace and along the foot isn't covered, though on some (100) faces it is the terrace's easier move.", "doubts": ["Some of these results are doubtful; see the notes after them."], "energies_eV": {"barrier for hopping on the terrace": {"RPBE": 0.108, "r²SCAN+rVV10": 0.137}, "barrier for hopping along the step's foot": {"RPBE": 0.293, "r²SCAN+rVV10": 0.289}, "barrier for descending by a hop": {"RPBE": 1.121, "r²SCAN+rVV10": 1.021}, "Ehrlich–Schwoebel barrier, by a hop": {"RPBE": 1.11}, "barrier for descending by exchange": {"RPBE": 0.008, "r²SCAN+rVV10": 0.009}, "Ehrlich–Schwoebel barrier, by exchange": {"RPBE": -0.003}, "energy at the step's foot, from the terrace": {"RPBE": -1.041}, "adsorption energy at the step's foot": {"RPBE": -6.05, "r²SCAN+rVV10": -6.239}, "adsorption energy in the rearranged structure": {"RPBE": -6.27}}, "rates_per_second": {"about": "At 25, 100, 250 and 400 °C, for crossing one copy of that saddle from the site that its barrier counts from, by transition-state theory with no tunnelling or recrossing. Every method takes RPBE's prefactors, which treat the adatom alone, on a held slab, as a quantum harmonic oscillator. The prefactors haven't been checked against measurements, and an error of 0.1 eV in a barrier changes a rate 49-fold at 25 °C and 5.6-fold at 400 °C.", "hopping on the terrace": {"prefactor": "2.9e12, 2.9e12, 2.9e12, 2.9e12 (from vibrations of 3.1, 3.6 and 6.7 THz at the site, and 3.9 and 6.7 THz across the saddle)", "RPBE": "4.4e10, 1.0e11, 2.6e11, 4.5e11", "r²SCAN+rVV10": "1.4e10, 4.1e10, 1.4e11, 2.7e11"}, "hopping along the step's foot": {"prefactor": "1.9e12, 1.9e12, 1.9e12, 1.9e12 (from vibrations of 2.6, 3.9 and 5.7 THz at the site, and 5.3 and 5.6 THz across the saddle)", "RPBE": "2.1e7, 2.1e8, 2.9e9, 1.2e10", "r²SCAN+rVV10": "2.5e7, 2.4e8, 3.2e9, 1.3e10"}, "descending by a hop": {"prefactor": "1.7e12, 1.7e12, 1.7e12, 1.7e12 (from vibrations of 1.6, 4.3 and 6.7 THz at the site, and 5.2 and 5.4 THz across the saddle)", "RPBE": "1.9e-7, 1.2e-3, 2.6e1, 6.7e3", "r²SCAN+rVV10": "9.2e-6, 2.7e-2, 2.4e2, 3.7e4"}, "descending by exchange": {"prefactor": "2.9e12, 2.9e12, 2.9e12, 2.9e12 (assumed to be that for hopping on the terrace, so these rates may be tenfold off or more)", "RPBE": "2.1e12, 2.3e12, 2.4e12, 2.5e12", "r²SCAN+rVV10": "2.1e12, 2.2e12, 2.4e12, 2.5e12"}}, "sites_and_saddles_in_RPBE": {"terrace site": {"nearest_neighbours_A": "1 Ni at 2.24, 1 Ni at 2.25, 1 Ni at 2.27", "distance_beyond_the_edge's_row_A": -3.67, "height_over_the_edge's_row_A": 1.72, "most_displaced_atom_of_the_slab": "Ni, by 0.12 Å", "adatom's_Bader_charge_e": 0.83, "adatom's_Hirshfeld_moment_muB_along_the_top_layer's": -0.27, "change_in_the_work_function_eV": -0.76, "atoms_around_the_adatom_A": "Nb 0.00 0.00 0.00; Ni -1.36 -0.36 -1.75; Ni 1.36 -0.36 -1.75; Ni 0.00 1.86 -1.30; Ni 0.00 -2.42 -2.03; Ni -2.51 1.80 -1.32; Ni 2.51 1.80 -1.32; Ni 0.00 0.76 -3.62; Ni -2.53 -2.47 -2.09; Ni 2.53 -2.47 -2.09; Ni -3.80 -0.31 -1.72; Ni 3.80 -0.31 -1.72"}, "saddle on the terrace": {"energy_over_the_terrace_site_eV": 0.108, "nearest_neighbours_A": "2 Ni at 2.23, 1 Ni at 2.34", "distance_beyond_the_edge's_row_A": -2.99, "height_over_the_edge's_row_A": 1.74, "most_displaced_atom_of_the_slab": "Ni, by 0.14 Å", "adatom's_Bader_charge_e": 0.83, "adatom's_Hirshfeld_moment_muB_along_the_top_layer's": -0.37, "change_in_the_work_function_eV": -0.76, "adatom's_rough_share_of_the_motion_along_the_path": 0.74, "atoms_around_the_adatom_A": "Nb 0.00 0.00 0.00; Ni 1.07 1.25 -1.49; Ni -0.33 -1.09 -1.92; Ni -1.53 1.12 -1.37; Ni 2.19 -0.96 -1.77; Ni -0.27 3.26 -1.17; Ni -2.82 -0.99 -1.84; Ni 0.98 0.10 -3.76; Ni 0.97 -3.13 -2.24; Ni 3.52 1.16 -1.49; Ni -1.54 0.11 -3.75; Ni -0.28 2.26 -3.38; Ni -1.55 -3.15 -2.25; Ni 2.28 3.30 -1.20"}, "site at the brink": {"energy_over_the_terrace_site_eV": 0.097, "nearest_neighbours_A": "2 Ni at 2.22, 1 Ni at 2.45, 1 Ni at 2.62", "distance_beyond_the_edge's_row_A": -2.01, "height_over_the_edge's_row_A": 1.68, "most_displaced_atom_of_the_slab": "Ni, by 0.20 Å", "adatom's_Bader_charge_e": 0.82, "adatom's_Hirshfeld_moment_muB_along_the_top_layer's": -0.34, "change_in_the_work_function_eV": -0.75, "atoms_around_the_adatom_A": "Nb 0.00 0.00 0.00; Ni -1.44 0.14 -1.69; Ni 1.44 0.14 -1.69; Ni 0.00 2.15 -1.17; Ni 0.00 -1.89 -1.81; Ni -2.52 2.27 -1.28; Ni 2.52 2.27 -1.28; Ni 0.00 1.29 -3.50; Ni 2.55 -1.98 -1.96; Ni -2.55 -1.98 -1.96; Ni 3.82 0.18 -1.60; Ni -3.82 0.18 -1.60; Ni -1.25 -0.89 -3.87; Ni 1.25 -0.89 -3.87"}, "saddle of the descent by a hop": {"energy_over_the_terrace_site_eV": 1.218, "nearest_neighbours_A": "2 Ni at 2.16", "distance_beyond_the_edge's_row_A": 0.69, "height_over_the_edge's_row_A": 1.28, "most_displaced_atom_of_the_slab": "Ni, by 0.28 Å", "adatom's_Bader_charge_e": 0.75, "adatom's_Hirshfeld_moment_muB_along_the_top_layer's": -0.91, "change_in_the_work_function_eV": -0.75, "adatom's_rough_share_of_the_motion_along_the_path": 0.91, "atoms_around_the_adatom_A": "Nb 0.00 0.00 0.00; Ni 1.53 -0.47 -1.45; Ni -1.53 -0.47 -1.45; Ni 0.00 -2.43 -1.58; Ni 0.00 0.71 -2.99; Ni 2.56 -2.61 -1.68; Ni -2.56 -2.61 -1.68; Ni -1.25 -1.46 -3.60; Ni 1.25 -1.46 -3.60; Ni 3.85 -0.45 -1.37; Ni -3.85 -0.45 -1.37; Ni -2.55 0.77 -3.16; Ni 2.55 0.77 -3.16; Ni -1.25 2.86 -2.77; Ni 1.25 2.86 -2.77"}, "saddle of the descent by exchange": {"energy_over_the_terrace_site_eV": 0.106, "nearest_neighbours_A": "2 Ni at 2.23, 1 Ni at 2.34", "distance_beyond_the_edge's_row_A": -1.72, "height_over_the_edge's_row_A": 1.67, "most_displaced_atom_of_the_slab": "Ni, by 0.17 Å", "adatom's_Bader_charge_e": 0.81, "adatom's_Hirshfeld_moment_muB_along_the_top_layer's": -0.34, "change_in_the_work_function_eV": -0.75, "adatom's_rough_share_of_the_motion_along_the_path": 0.72, "atoms_around_the_adatom_A": "Nb 0.00 0.00 0.00; Ni 1.41 -0.16 -1.72; Ni -1.41 -0.15 -1.72; Ni 0.00 1.97 -1.25; Ni 0.00 -2.18 -1.91; Ni 2.51 1.98 -1.32; Ni -2.51 1.98 -1.32; Ni 0.00 1.00 -3.55; Ni 2.54 -2.27 -2.02; Ni -2.54 -2.27 -2.02; Ni 3.81 -0.11 -1.65; Ni -3.81 -0.11 -1.65"}, "site at the step's foot": {"energy_over_the_terrace_site_eV": -1.041, "nearest_neighbours_A": "1 Ni at 2.37, 2 Ni at 2.40, 2 Ni at 2.45", "distance_beyond_the_edge's_row_A": 2.17, "height_over_the_edge's_row_A": -0.06, "most_displaced_atom_of_the_slab": "Ni, by 0.10 Å", "adatom's_Bader_charge_e": 0.92, "adatom's_Hirshfeld_moment_muB_along_the_top_layer's": -0.35, "change_in_the_work_function_eV": -0.33, "atoms_around_the_adatom_A": "Nb 0.00 0.00 0.00; Ni -0.01 -0.99 -2.16; Ni 1.27 1.16 -1.67; Ni -1.28 1.16 -1.66; Ni 1.25 -2.09 -0.27; Ni -1.25 -2.08 -0.27; Ni 2.52 -0.95 -2.04; Ni -2.53 -0.95 -2.04; Ni -0.01 3.29 -1.33; Ni 1.26 0.07 -4.01"}, "saddle along the step's foot": {"energy_over_the_terrace_site_eV": -0.747, "nearest_neighbours_A": "1 Ni at 2.25, 1 Ni at 2.26, 2 Ni at 2.44", "distance_beyond_the_edge's_row_A": 2.04, "height_over_the_edge's_row_A": -0.15, "most_displaced_atom_of_the_slab": "Ni, by 0.26 Å", "adatom's_Bader_charge_e": 0.91, "adatom's_Hirshfeld_moment_muB_along_the_top_layer's": -0.33, "change_in_the_work_function_eV": -0.31, "adatom's_rough_share_of_the_motion_along_the_path": 0.79, "atoms_around_the_adatom_A": "Nb 0.00 0.00 0.00; Ni 0.00 1.43 -1.74; Ni 0.00 -2.26 -0.07; Ni -1.26 -0.85 -1.92; Ni 1.26 -0.85 -1.92; Ni -2.49 1.26 -1.55; Ni 2.49 1.26 -1.55; Ni -2.48 -2.02 -0.16; Ni 2.48 -2.02 -0.16; Ni -1.28 3.42 -1.24; Ni 1.28 3.42 -1.24; Ni 0.00 -3.06 -2.40; Ni 0.00 0.18 -3.91"}, "rearranged structure": {"energy_over_the_terrace_site_eV": -1.261, "nearest_neighbours_A": "1 Ni at 2.46, 1 Ni at 2.47, 1 Ni at 2.51, 1 Ni at 2.52, 1 Ni at 2.55, 1 Ni at 2.57, 1 Ni at 2.60, 1 Ni at 2.61", "distance_beyond_the_edge's_row_A": 0.16, "height_over_the_edge's_row_A": 0.08, "most_displaced_atom_of_the_slab": "Ni, by 2.60 Å, with its neighbours 1 Ni at 2.40, 1 Ni at 2.45, 1 Ni at 2.46, 1 Nb at 2.47, 1 Ni at 2.49 Å", "adatom's_Bader_charge_e": 1.03, "adatom's_Hirshfeld_moment_muB_along_the_top_layer's": -0.37, "change_in_the_work_function_eV": -0.13, "atoms_around_the_adatom_A": "Nb 0.00 0.00 0.00; Ni 1.26 1.04 -1.85; Ni -1.42 2.00 0.29; Ni -0.01 -1.13 -2.24; Ni -1.29 1.03 -1.90; Ni 2.54 -0.15 -0.09; Ni -2.56 -0.15 -0.06; Ni -1.27 -2.23 -0.39; Ni 1.26 -2.25 -0.39; Ni -0.02 3.14 -1.43; Ni 2.49 -1.14 -2.27; Ni -2.53 -1.15 -2.27"}}, "clean_surface": {"work_function_eV": {"RPBE": 4.65, "r²SCAN+rVV10": 4.72}, "largest_Hirshfeld_moment_of_an_atom_muB": {"RPBE": 0.78, "r²SCAN+rVV10": 0.9}}, "free_atom": {"moment_muB": {"RPBE": 5.0, "r²SCAN+rVV10": 5.0}}, "notes_on_the_results": {"doubts": ["The search met a structure in which the atom has gone beneath the surface, or displaced or reacted with its atoms, and which is 0.22 eV lower in RPBE. So any barriers are those of a metastable adatom. In RPBE that structure is the exchange's end."]}, "run_times": ["r²SCAN+rVV10 relaxation of a bulk metal in the DFT code (1 atoms): 9 s on 8 vCPUs (AMD EPYC).", "r²SCAN+rVV10 relaxation of a clean slab (96 atoms): 1,199 s on 16 vCPUs (AMD EPYC).", "RPBE relaxation of a bulk metal in the DFT code (1 atoms): 8 s on 8 vCPUs (AMD EPYC).", "RPBE relaxation of a clean slab, 2 runs (96 atoms): 97 to 498 s each on 16 vCPUs (AMD EPYC).", "search for sites and paths on the learned potential PET-OMat-S v1.0.0 (97 atoms): 256 s on 8 vCPUs (Intel Xeon).", "RPBE single points that steer the search in the DFT code, 6 runs (97 atoms): 31 to 40 s each on one H100.", "search for sites and paths on the learned potential PET-OMat-S v1.0.0, corrected to the DFT points so far, 7 runs (97 atoms): 108 to 461 s each on 8 vCPUs (AMD EPYC, Intel Xeon).", "RPBE points that settle a minimum, and its search for lower states, in the DFT code, 5 runs (97 atoms): 38 to 66 s each on one H100.", "RPBE points that settle a saddle, and its search for lower states, in the DFT code, 4 runs (97 atoms): 49 to 77 s each on one H100.", "RPBE single point of a clean slab, with the search for lower states, in the DFT code (96 atoms): 333 s on 16 vCPUs (AMD EPYC).", "RPBE states of a free atom in the DFT code (1 atoms): 17 s on 8 vCPUs (AMD EPYC).", "RPBE single points for the adatom's vibrations in the DFT code, 6 runs (97 atoms): 37 to 53 s each on one H100.", "r²SCAN+rVV10 single point of a clean slab, with the search for lower states, in the DFT code (96 atoms): 935 s on 16 vCPUs (AMD EPYC).", "r²SCAN+rVV10 states of a free atom in the DFT code (1 atoms): 89 s on 8 vCPUs (AMD EPYC).", "r²SCAN+rVV10 points that settle a minimum, and its search for lower states, in the DFT code, 5 runs (97 atoms): 81 to 144 s each on one H100.", "r²SCAN+rVV10 points that settle a saddle, and its search for lower states, in the DFT code, 5 runs (97 atoms): 103 to 117 s each on one H100.", "r²SCAN+rVV10 single points that steer the search in the DFT code, 3 runs (97 atoms): 37 to 62 s each on one H100."]}